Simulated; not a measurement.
{"material": "amorphous Be₂Y₂O₅ on monolayer MoS₂", "family": "amorphous insulators on monolayer channels", "design": {"channel": "MoS2", "host": "Be", "guest": "Y", "share": 0.5, "nitrogen": 0}, "what": "one cell of amorphous Be₂Y₂O₅", "formula": "Be26Y26O65", "method": "Quenched from the melt with the learned potential PET-MAD, which also gave the vibrations, and relaxed with its cell in r²SCAN (our DFT code). The gap with vibrations is from one snapshot, so its difference from the gap at rest is noisy. A gap is at Γ. It passes over one filled level for every 20 anions, and up to as many empty ones that are spread over fewer than ten atoms. The optical permittivity is from r²SCAN in VASP.", "check_against_measurements": {"summary": "This method failed its check, against 20 barriers for holes by photoemission on MoS₂ and WS₂ of one or more layers. A change of insulator was 1.31 eV off (root mean square), where 0.5 was allowed and predicting no change gives 1.28. The values were 1.0 eV off, and the worst, one each of TiO₂ and ZnO, 2.5 eV. Three changes of channel on silica were 0.95 eV off, against 0.57. Six conduction edges by internal photoemission were from 0.4 eV too low to 1.4 eV too high. These figures are from before hydrogen was tethered to the anions in the melt. The channel's gap, which the barrier for electrons subtracts, is unchecked, as are the density, the permittivity and the bonds.", "properties": {}}, "caveats": ["By our own rule, a cell is partly crystallised if its cations' strongest Bragg peak is over half a perfect crystal's. Glassy ones have 0.15 to 0.4 of it, and some lie between.", "The hybrid's gaps of these glasses can miss those of real films by about 2 eV either way. Silica's is 9.9 eV against a measured 8.9 (Afanas'ev and Stesmans, 2000)."], "quench_ps": 14.4, "partly_crystallised": false, "density_g_cm3": 4.371, "optical_permittivity_zz": 3.52, "gap_ev": {"r2scan": 4.471, "hse06": 5.538, "dielectric_dependent_pbe0": 6.596, "dielectric_dependent_pbe0_with_vibrations": 6.335}, "cations": {"Be": {"anions_around": 3.5, "median_bond_angstrom": 1.597}, "Y": {"anions_around": 7.077, "median_bond_angstrom": 2.337}}, "largest_force_left_ev_angstrom": 0.038, "structure_from_learned_potential": {"lattice_angstrom": [[11.061, 0.0, 0.0], [0.0, 11.061, 0.0], [0.0, 0.0, 11.061]], "sites_fractional": [["O", 0.5041, 0.9459, 0.0537], ["O", 0.706, 0.0108, 0.4872], ["O", 0.9953, 0.7591, 0.7472], ["O", 0.8106, 0.7579, 0.2635], ["O", 0.9897, 0.6291, 0.5137], ["O", 0.1684, 0.2341, 0.8729], ["O", 0.1102, 0.4907, 0.858], ["Y", 0.1923, 0.6499, 0.7689], ["Y", 0.1051, 0.2645, 0.2277], ["Y", 0.35, 0.9686, 0.5583], ["O", 0.807, 0.6452, 0.8782], ["O", 0.7318, 0.5605, 0.0806], ["O", 0.264, 0.1314, 0.4564], ["O", 0.1032, 0.4614, 0.3157], ["Be", 0.2848, 0.9065, 0.7805], ["O", 0.2113, 0.8264, 0.8749], ["Y", 0.1631, 0.7194, 0.4641], ["Be", 0.7441, 0.4381, 0.1566], ["Y", 0.3845, 0.7947, 0.9704], ["Y", 0.6828, 0.8248, 0.4248], ["O", 0.5177, 0.5908, 0.3591], ["Y", 0.893, 0.0942, 0.4362], ["Y", 0.4294, 0.1507, 0.0592], ["Be", 0.5832, 0.4906, 0.6519], ["Y", 0.1494, 0.6047, 0.1714], ["Y", 0.8956, 0.5783, 0.3498], ["Be", 0.1864, 0.09, 0.8829], ["O", 0.2864, 0.6212, 0.3294], ["O", 0.0825, 0.4071, 0.0762], ["Be", 0.8256, 0.126, 0.7074], ["Be", 0.9441, 0.7869, 0.2321], ["Be", 0.8415, 0.5553, 0.9842], ["Y", 0.3881, 0.4269, 0.312], ["O", 0.826, 0.2243, 0.5948], ["Y", 0.0044, 0.3268, 0.7897], ["Y", 0.5264, 0.7445, 0.696], ["Be", 0.5863, 0.4653, 0.0493], ["O", 0.2271, 0.8276, 0.6365], ["O", 0.1193, 0.255, 0.6309], ["O", 0.2776, 0.0531, 0.9879], ["Y", 0.9365, 0.7903, 0.9334], ["O", 0.6646, 0.3482, 0.0684], ["Be", 0.8537, 0.3583, 0.571], ["O", 0.2587, 0.8004, 0.1367], ["O", 0.4691, 0.5547, 0.5889], ["Be", 0.186, 0.0221, 0.3797], ["O", 0.5804, 0.8671, 0.2612], ["O", 0.6349, 0.1349, 0.9732], ["O", 0.0431, 0.2339, 0.4138], ["Y", 0.6663, 0.7478, 0.1054], ["Be", 0.373, 0.2265, 0.4802], ["Be", 0.9579, 0.1222, 0.9328], ["Be", 0.0269, 0.4971, 0.9726], ["O", 0.8806, 0.0053, 0.6434], ["O", 0.7186, 0.2303, 0.3454], ["O", 0.7758, 0.9087, 0.0218], ["O", 0.8965, 0.4244, 0.9523], ["Y", 0.0875, 0.4204, 0.508], ["O", 0.4287, 0.2634, 0.8999], ["O", 0.0442, 0.013, 0.9075], ["Be", 0.7923, 0.354, 0.3329], ["Be", 0.4766, 0.6402, 0.4798], ["O", 0.7107, 0.4683, 0.2943], ["O", 0.3194, 0.3622, 0.5193], ["O", 0.4795, 0.6928, 0.1154], ["O", 0.3463, 0.441, 0.7606], ["Be", 0.8561, 0.9411, 0.1373], ["Be", 0.1276, 0.1659, 0.5093], ["Y", 0.6265, 0.9649, 0.8815], ["O", 0.5636, 0.1101, 0.2121], ["O", 0.6021, 0.7553, 0.8991], ["O", 0.8805, 0.1749, 0.8291], ["O", 0.432, 0.9065, 0.7758], ["Y", 0.847, 0.6424, 0.6597], ["O", 0.0419, 0.7182, 0.2955], ["Be", 0.4155, 0.5746, 0.0918], ["O", 0.7313, 0.6291, 0.4677], ["Y", 0.0589, 0.9456, 0.693], ["O", 0.4863, 0.26, 0.3898], ["O", 0.2975, 0.2918, 0.1642], ["Y", 0.2613, 0.382, 0.9745], ["O", 0.8661, 0.3573, 0.1919], ["O", 0.2685, 0.8967, 0.3906], ["O", 0.2202, 0.566, 0.5876], ["Y", 0.6255, 0.1972, 0.554], ["O", 0.6808, 0.0773, 0.7196], ["Y", 0.3946, 0.7785, 0.2807], ["O", 0.9734, 0.8656, 0.1223], ["O", 0.0788, 0.018, 0.4973], ["Be", 0.5589, 0.9755, 0.1796], ["O", 0.9159, 0.4448, 0.6606], ["Be", 0.3385, 0.4812, 0.6097], ["O", 0.5564, 0.5018, 0.9099], ["O", 0.2919, 0.5724, 0.0307], ["O", 0.8398, 0.0286, 0.241], ["O", 0.4379, 0.1497, 0.5968], ["O", 0.7077, 0.8287, 0.6415], ["O", 0.4746, 0.4605, 0.1364], ["Be", 0.6497, 0.5564, 0.3776], ["Be", 0.9418, 0.3443, 0.065], ["Y", 0.6234, 0.3001, 0.8667], ["Be", 0.7414, 0.9675, 0.6255], ["O", 0.4796, 0.7827, 0.4964], ["Be", 0.5837, 0.202, 0.3121], ["O", 0.9855, 0.6236, 0.0332], ["O", 0.9539, 0.1965, 0.053], ["Y", 0.1499, 0.9555, 0.097], ["O", 0.6548, 0.5903, 0.7183], ["O", 0.235, 0.0398, 0.7457], ["Y", 0.3075, 0.244, 0.7178], ["Y", 0.7584, 0.1775, 0.1332], ["Be", 0.4336, 0.5277, 0.8327], ["O", 0.1424, 0.0662, 0.2521], ["O", 0.8713, 0.4, 0.4415], ["Be", 0.6621, 0.6243, 0.8602], ["O", 0.39, 0.6583, 0.816], ["O", 0.6102, 0.3576, 0.6695]]}, "structure_after_r2scan": {"lattice_angstrom": [[11.127, 0.003, -0.047], [0.003, 11.058, -0.102], [-0.047, -0.102, 11.074]], "sites_fractional": [["O", 0.5096, 0.9368, 0.0556], ["O", 0.7066, 0.0141, 0.4904], ["O", 0.9941, 0.761, 0.7436], ["O", 0.8133, 0.7788, 0.2796], ["O", 0.9843, 0.6285, 0.5073], ["O", 0.163, 0.2333, 0.8679], ["O", 0.1155, 0.4907, 0.8514], ["Y", 0.1879, 0.6584, 0.7618], ["Y", 0.1137, 0.2502, 0.2142], ["Y", 0.3393, 0.9585, 0.5716], ["O", 0.8197, 0.6553, 0.8806], ["O", 0.7737, 0.5841, 0.1009], ["O", 0.2603, 0.1266, 0.4597], ["O", 0.1709, 0.4251, 0.3116], ["Be", 0.2949, 0.9442, 0.8352], ["O", 0.212, 0.8259, 0.8818], ["Y", 0.1574, 0.7157, 0.4587], ["Be", 0.7447, 0.4544, 0.1516], ["Y", 0.3887, 0.7751, 0.9754], ["Y", 0.6753, 0.8307, 0.4346], ["O", 0.509, 0.5916, 0.369], ["Y", 0.8912, 0.097, 0.4325], ["Y", 0.4282, 0.1366, 0.0458], ["Be", 0.5818, 0.4928, 0.6589], ["Y", 0.1567, 0.5962, 0.1685], ["Y", 0.8757, 0.5894, 0.3467], ["Be", 0.1742, 0.0928, 0.876], ["O", 0.2836, 0.6275, 0.3297], ["O", 0.0879, 0.4148, 0.0775], ["Be", 0.8275, 0.1334, 0.706], ["Be", 0.946, 0.7897, 0.2347], ["Be", 0.8618, 0.5697, 0.9902], ["Y", 0.3721, 0.4325, 0.3377], ["O", 0.8254, 0.2287, 0.5891], ["Y", 0.0037, 0.334, 0.784], ["Y", 0.5227, 0.7453, 0.7055], ["Be", 0.5458, 0.4305, 0.0554], ["O", 0.2081, 0.8153, 0.6233], ["O", 0.1124, 0.2555, 0.6221], ["O", 0.2819, 0.0325, 0.9582], ["Y", 0.949, 0.7998, 0.9321], ["O", 0.6632, 0.3629, 0.066], ["Be", 0.8536, 0.3616, 0.563], ["O", 0.2658, 0.7984, 0.1383], ["O", 0.4683, 0.5547, 0.5961], ["Be", 0.191, 0.0164, 0.3774], ["O", 0.5782, 0.872, 0.2682], ["O", 0.6365, 0.1374, 0.9726], ["O", 0.0424, 0.2286, 0.4016], ["Y", 0.6706, 0.7543, 0.1113], ["Be", 0.3746, 0.215, 0.4805], ["Be", 0.9602, 0.1314, 0.9317], ["Be", 0.0374, 0.5014, 0.9667], ["O", 0.8793, 0.0086, 0.6462], ["O", 0.7145, 0.238, 0.3402], ["O", 0.7823, 0.9107, 0.0214], ["O", 0.9052, 0.4347, 0.9523], ["Y", 0.0907, 0.4112, 0.4947], ["O", 0.4255, 0.2435, 0.8845], ["O", 0.0436, 0.0176, 0.9068], ["Be", 0.7895, 0.3601, 0.3273], ["Be", 0.473, 0.6424, 0.4903], ["O", 0.7035, 0.4753, 0.2937], ["O", 0.3231, 0.3534, 0.5271], ["O", 0.4895, 0.68, 0.1244], ["O", 0.3391, 0.4344, 0.7576], ["Be", 0.8626, 0.949, 0.1362], ["Be", 0.1238, 0.1617, 0.5016], ["Y", 0.6321, 0.9655, 0.8808], ["O", 0.5628, 0.114, 0.2059], ["O", 0.6053, 0.7536, 0.9058], ["O", 0.8842, 0.1825, 0.8275], ["O", 0.4324, 0.908, 0.7922], ["Y", 0.851, 0.64, 0.6584], ["O", 0.0355, 0.7005, 0.2856], ["Be", 0.4161, 0.5655, 0.1017], ["O", 0.7223, 0.6334, 0.4729], ["Y", 0.0587, 0.9431, 0.685], ["O", 0.4821, 0.2535, 0.3914], ["O", 0.2883, 0.2524, 0.1222], ["Y", 0.2663, 0.377, 0.9688], ["O", 0.8634, 0.3682, 0.1897], ["O", 0.2685, 0.8928, 0.3941], ["O", 0.2184, 0.5586, 0.5812], ["Y", 0.6222, 0.1968, 0.5524], ["O", 0.6827, 0.0883, 0.7218], ["Y", 0.396, 0.7785, 0.2856], ["O", 0.9785, 0.8698, 0.1283], ["O", 0.0734, 0.0154, 0.4906], ["Be", 0.5576, 0.9774, 0.1825], ["O", 0.9092, 0.4486, 0.6577], ["Be", 0.3349, 0.476, 0.6151], ["O", 0.5133, 0.4729, 0.9262], ["O", 0.2981, 0.5736, 0.0307], ["O", 0.8454, 0.0433, 0.2348], ["O", 0.4383, 0.1396, 0.5956], ["O", 0.6974, 0.8405, 0.6567], ["O", 0.4509, 0.443, 0.1531], ["Be", 0.6397, 0.5573, 0.3822], ["Be", 0.9451, 0.3549, 0.066], ["Y", 0.615, 0.2974, 0.8608], ["Be", 0.7399, 0.9754, 0.6316], ["O", 0.4758, 0.7844, 0.508], ["Be", 0.5797, 0.206, 0.3084], ["O", 0.0067, 0.6332, 0.0204], ["O", 0.9568, 0.2059, 0.0527], ["Y", 0.1577, 0.9477, 0.089], ["O", 0.6551, 0.5901, 0.7317], ["O", 0.2307, 0.038, 0.7402], ["Y", 0.303, 0.2392, 0.7102], ["Y", 0.7579, 0.1875, 0.1317], ["Be", 0.4197, 0.5211, 0.8344], ["O", 0.1569, 0.0557, 0.2459], ["O", 0.8759, 0.4041, 0.4333], ["Be", 0.6856, 0.6511, 0.8553], ["O", 0.3862, 0.6537, 0.813], ["O", 0.6081, 0.3594, 0.6694]]}, "run_times": ["r²SCAN and HSE06 on the channel in our DFT code, 2 runs (3 to 12 atoms): 8 to 30 s each on 16 vCPUs (AMD EPYC, Intel Xeon).", "melt, quench and vibrations of the glass with PET-MAD, 6 runs (117 atoms): 1,626 to 2,444 s each on 4 vCPUs (AMD EPYC).", "r²SCAN relaxation of the glass in our DFT code, 6 runs (117 atoms): 111 to 686 s each on 16 vCPUs (AMD EPYC, Intel Xeon).", "levels of the glass in our DFT code, once with HSE06 and twice with dielectric-dependent PBE0, 6 runs (117 atoms): 167 to 436 s each on 16 vCPUs (AMD EPYC, Intel Xeon).", "melt and quench of the film with PET-MAD, 16 runs (138 atoms): 2,258 to 4,412 s each on 4 vCPUs (AMD EPYC).", "relaxation of the sheet on the film with PET-MAD and D3, 16 runs (174 atoms): 532 to 714 s each on 4 vCPUs (AMD EPYC).", "r²SCAN+rVV10 relaxation of the stack in our DFT code, 16 runs (174 atoms): 68 to 179 s each on 16 vCPUs (AMD EPYC, Intel Xeon)."]}